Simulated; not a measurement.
{"formula": "Ta2VPt", "space_group": "Ama2", "property": "a calculation that gave no result", "of": {"calculation": "magnetocrystalline anisotropy", "settings": {"functional": "r2SCAN", "self-consistent": false}}, "method": {"name": "magnetocrystalline anisotropy, for the crystal as relaxed in r²SCAN", "program": "dft"}, "notes": ["The remaining notes are on the crystal's structure and ground state.", "r²SCAN can give a metal moments that are too large, or that the real one lacks, and can choose the wrong order."], "caution": "The crystal's structure or ground state is in some doubt; see the notes after the results.", "structure": {"cell": {"a": 5.113, "b": 7.153, "c": 7.088}, "sites": [["Ta", "4a", 0, 0, 0], ["Ta", "4b", 0.25, 0.1259, 0.3869], ["V", "4b", 0.25, 0.3757, 0.1374], ["Pt", "4b", 0.25, 0.2538, 0.7585]], "relaxed_in": "r²SCAN", "starting_structure": "a calculated one from the Open Quantum Materials Database"}, "ground_state": {"method": "r²SCAN", "program": "dft", "energy_above_hull_meV_per_atom": 10, "magnetic_order": "antiferromagnetic", "kind_of_order_is_decided_in_this_method": false}, "notes_on_the_results": {"notes": ["The anisotropy is not settled, since the spins' response to spin–orbit coupling comes out unstable. An unstable response may be the method's fault, or the calculated collinear order may be no minimum.", "The remaining notes are on the crystal's structure and ground state.", "The magnetic order is undecided, since the lowest states are too close to rank with confidence."]}, "run_times": {"this_calculation": ["r²SCAN single point with force-theorem magnetic anisotropy, stopped by an error, 3 runs (8 atoms, 384 k-points, spin-polarised): 1.9 to 2.9 min each on 16 vCPUs (AMD EPYC), summing to 6.8 min."]}}